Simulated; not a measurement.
{"formula": "GaAlS3", "space_group": "Cmc2_1", "property": "phonon spectrum", "method": {"name": "harmonic phonons by finite displacements in r²SCAN+rVV10", "program": "The DFT code for the forces and phonopy 4.13 for the dynamical matrices, with our own scripts for the force constants, their interpolation and the sums", "known_error": "In our tests of r²SCAN on insulators without moments, the highest optical frequency at Γ, without any longitudinal shift, was typically 1.3% from the measured one (91 crystals) and the entropy at 298 K 1.2% (62), with nine in ten within about 6 and 4%, but one soft polar mode was 30% too low. Those tests had phonopy's usual interpolation, and not this one, which hasn't been tested against measurement. It's least sure for the softest sound waves, which it can make too stiff or too soft, and so for the displacements, above all in layers, chains or molecules."}, "notes": ["The force constants are from frozen waves at 6 distinct wavevectors, on a superlattice that is at least 7 Å across.", "The LO–TO splitting is from Born charges and ε∞ found by perturbation theory with r²SCAN.", "The optical frequencies at Γ are without the shift of the longitudinal modes.", "The sums over the modes are given whether or not the crystal survives to each temperature, and leave out anharmonicity and thermal expansion.", "An instability between the calculated wavevectors could be missed, as could a weak one to a uniform strain.", "The Debye temperature is that of a Debye spectrum with the same mean frequency, and can lie far from the usual one, which rests on the sound waves.", "Wavevectors q are in the reciprocal axes of the conventional cell. After ≡ comes the shortest equivalent one.", "The remaining notes are on the crystal's structure and ground state.", "The gap in r²SCAN+rVV10 is typically 20 to 30% too narrow, by our tests."], "caution": "Some of these results are doubtful; see the notes after them.", "structure": {"cell": {"a": 3.599, "b": 18.502, "c": 5.874}, "sites": [["Ga", "4a", 0, 0.1181, 0], ["Al", "4a", 0, 0.3294, 0.0599], ["S", "4a", 0, 0.1112, 0.3766], ["S", "4a", 0, 0.2263, 0.7971], ["S", "4a", 0, 0.4322, 0.3275]], "relaxed_in": "r²SCAN+rVV10", "starting_structure": "a calculated one from the Alexandria database"}, "values": {"has_imaginary_modes": false, "highest_frequency_cm-1": 468, "optical_frequencies_at_gamma_cm-1": [68, 75, 81, 131, 135, 137, 166, 186, 209, 209, 213, 224, 275, 283, 300, 316, 334, 341, 345, 357, 359, 360, 366, 393, 402, 419, 428], "highest_longitudinal_frequency_at_gamma_cm-1": 468, "frequencies_at_zone_boundary_cm-1": {"q = (1, 0, 0) ≡ (0, 1, 0)": [18, 28, 45, 64, 71, 84, 130, 136, 136, 160, 191, 209, 209, 216, 217, 278, 289, 300, 318, 333, 339, 347, 358, 360, 361, 366, 402, 419, 428, 435], "q = (0, 0, 1/2)": [69, 69, 84, 84, 126, 126, 128, 128, 149, 149, 212, 212, 214, 214, 253, 253, 278, 278, 320, 320, 344, 344, 358, 358, 360, 360, 395, 395, 452, 452], "q = (1, 0, 1/2) ≡ (0, 1, 1/2)": [76, 76, 86, 86, 125, 125, 127, 127, 148, 148, 212, 212, 216, 216, 252, 252, 280, 280, 313, 313, 344, 344, 358, 358, 360, 360, 398, 398, 448, 448], "q = (1/2, 1/2, 0)": [96, 98, 138, 139, 152, 152, 156, 157, 180, 181, 202, 203, 243, 245, 274, 276, 291, 292, 319, 320, 329, 331, 342, 344, 352, 355, 408, 409, 433, 434], "q = (1/2, 1/2, 1/2)": [103, 103, 121, 121, 126, 126, 166, 166, 174, 174, 192, 192, 230, 230, 264, 264, 297, 297, 321, 321, 341, 341, 355, 355, 388, 388, 395, 395, 413, 413]}, "dispersion_cm-1": {"(ζ, 0, 0)": {"ζ = 0": [0, 0, 0, 68, 75, 81, 132, 135, 137, 166, 186, 209, 213, 214, 224, 275, 283, 300, 316, 334, 341, 357, 359, 359, 366, 393, 402, 419, 428, 449], "ζ = 1/2*": [96, 98, 138, 139, 152, 152, 156, 157, 180, 181, 202, 203, 243, 245, 274, 276, 291, 292, 319, 320, 329, 331, 342, 344, 352, 355, 408, 409, 433, 434], "ζ = 1": [18, 28, 45, 64, 71, 84, 130, 136, 136, 160, 191, 209, 209, 216, 217, 278, 289, 300, 318, 333, 339, 347, 358, 360, 361, 366, 402, 419, 428, 435]}, "(0, ζ, 0)": {"ζ = 0": [0, 0, 0, 68, 75, 81, 131, 135, 138, 166, 186, 209, 209, 213, 224, 275, 289, 300, 316, 334, 341, 345, 357, 359, 360, 375, 402, 419, 428, 435], "ζ = 1/2*": [13, 20, 31, 66, 73, 83, 130, 136, 137, 163, 188, 209, 209, 214, 221, 277, 289, 300, 317, 334, 340, 346, 358, 359, 360, 371, 402, 419, 428, 435], "ζ = 1": [18, 28, 45, 64, 71, 84, 130, 136, 136, 160, 191, 209, 209, 216, 217, 278, 289, 300, 318, 333, 339, 347, 358, 360, 361, 366, 402, 419, 428, 435]}, "(0, 0, ζ)": {"ζ = 0": [0, 0, 0, 68, 75, 81, 131, 135, 137, 166, 186, 209, 209, 213, 224, 283, 300, 309, 334, 341, 345, 348, 359, 360, 360, 366, 393, 402, 419, 468], "ζ = 1/4*": [37, 49, 77, 82, 103, 104, 130, 130, 141, 150, 186, 210, 211, 231, 231, 269, 293, 297, 328, 337, 342, 345, 355, 358, 359, 364, 391, 399, 436, 463], "ζ = 1/2": [69, 69, 84, 84, 126, 126, 128, 128, 149, 149, 212, 212, 214, 214, 253, 253, 278, 278, 320, 320, 344, 344, 358, 358, 360, 360, 395, 395, 452, 452]}}, "density_of_states": {"bin_width_cm-1": 25, "percent_of_modes": [0, 1, 2, 7, 5, 10, 5, 5, 7, 6, 5, 7, 6, 7, 10, 7, 4, 5, 0]}, "mean_frequency_cm-1": 255, "mean_frequency_by_element_cm-1": {"Ga": 189, "Al": 273, "S": 270}, "debye_temperature_of_the_mean_frequency_K": 488, "widest_gap_cm-1": 0, "zero_point_energy_meV_per_atom": 47.4, "vibrational_free_energy_meV_per_atom": {"50 K": 47, "100 K": 45, "200 K": 33, "298 K": 12, "600 K": -93, "1000 K": -290}, "vibrational_entropy_J_per_K_mol_atoms": {"50 K": 1.6, "100 K": 6.3, "200 K": 16.5, "298 K": 24.6, "600 K": 40.8, "1000 K": 53.2}, "isochoric_heat_capacity_J_per_K_mol_atoms": {"50 K": 3.7, "100 K": 10.4, "200 K": 18.6, "298 K": 21.7, "600 K": 24.1, "1000 K": 24.6}, "isochoric_specific_heat_at_298_K_J_per_g_K": 0.562, "mean_on_site_force_constant_N_per_m": {"Ga": 205, "Al": 134, "S": 158}, "rms_displacement_along_one_axis_at_298_K_Å": {"Ga": 0.094, "Al": 0.093, "S": 0.089}, "rms_displacement_along_one_axis_at_0_K_Å": {"Ga": 0.043, "Al": 0.053, "S": 0.05}, "rms_displacement_by_axis_at_298_K_Å": {"Ga": {"a": 0.084, "b": 0.114, "c": 0.079}, "Al": {"a": 0.087, "b": 0.103, "c": 0.088}, "S": {"a": 0.084, "b": 0.098, "c": 0.085}}}, "ground_state": {"method": "r²SCAN+rVV10", "program": "dft", "energy_above_hull_meV_per_atom": 5, "magnetic_order": "none"}, "notes_on_the_results": {"notes": ["For the interpolation, each force constant, apart from the dipoles' part, which is summed by Ewald's method, is shared among its pair's periodic images, with weights that fall as the seventh power of their distance, and the shares are then adjusted to meet Born and Huang's conditions of rotational invariance and zero stress. That leaves the modes at the superlattice's own wavevectors as they were calculated.", "The zone's boundary is listed only where a wave doubles the cell. The softest mode there has 49% of its kinetic energy on S, 36% on Ga and 14% on Al, and moves the atoms mostly along c.", "The spectrum has no gap wider than 6 cm⁻¹.", "The displacements are rough, since they rest on long waves that slide layers, chains or molecules past one another.", "The dispersion's lines are in the reciprocal axes of the conventional cell, and run from Γ up to the wave that doubles the primitive cell. A point with * is interpolated, which is least sure for the lowest branches, and can make a real mode imaginary, or an imaginary one real. At ζ = 0 the longitudinal modes have their shift for that direction. On a superlattice under 10 Å across, a low mode with * can be off by half or more, as one was in our test of HfVGe.", "The remaining notes are on the crystal's structure and ground state.", "The crystal lies 5 meV per atom above another structure of this formula, one built by analogy with a form of GaCrSe₃, in space group Pnma."]}, "run_times": {"this_property": ["r²SCAN+rVV10 single point, 81 runs: from 6 s (10 atoms, 128 k-points) to 23 s (20 atoms, 64 k-points) on 16 vCPUs (AMD EPYC), summing to 15 min.", "r²SCAN DFPT permittivity and Born charges with their ground state (10 atoms, 60 k-points, further k-points of its own for the field's response): 15 s on 16 vCPUs (AMD EPYC).", "phonopy, phonon spectrum and thermal properties from given force constants (10 atoms): 2 s on 4 vCPUs (Intel Xeon).", "phonopy, phonon spectrum and thermal properties from given force constants (10 atoms): 11 s on 1 vCPU (Intel Xeon).", "phonopy, phonon density of states from given force constants (10 atoms): 4 s on 1 vCPU (Intel Xeon).", "phonopy, phonon dispersion from given force constants (10 atoms): 1 s on 1 vCPU (Intel Xeon).", "Together these used 4.1 vCPU-hours."]}}